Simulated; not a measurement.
{"formula": "WMo2Te2Se2S2", "space_group": "P3m1", "property": "plasma frequency and Fermi velocity", "method": {"name": "r²SCAN+rVV10", "program": "The DFT code and BoltzTraP2 26.3.1", "known_error": "In our tests on 28 metals, its plasma frequencies missed the measured ones by 13% in the median and were mostly too high, most of all in the magnets Fe and FeSn, at 1.7 and 2.6 times the measured."}, "notes": ["BoltzTraP2 interpolated the bands from 338 irreducible k-points. The sums over the Fermi surface are at 300 K, without spin–orbit coupling. The plasma frequency is Drude's, unscreened. All electrons are taken to have one mean free path λ, which isn't calculated. Correlations that make electrons heavier are left out."], "caution": "Some of these results are doubtful; see the notes after them.", "structure": {"cell": {"a": 3.324, "c": 20.596}, "sites": [["W", "1a", 0, 0, 0], ["Mo", "1b", "1/3", "2/3", 0.3074], ["Mo", "1b", "1/3", "2/3", 0.6738], ["Te", "1a", 0, 0, 0.5825], ["Te", "1a", 0, 0, 0.7652], ["Se", "1a", 0, 0, 0.2272], ["Se", "1a", 0, 0, 0.3876], ["S", "1b", "1/3", "2/3", 0.0735], ["S", "1b", "1/3", "2/3", 0.9265]], "relaxed_in": "r²SCAN+rVV10", "starting_structure": "a calculated one from the Alexandria database"}, "values": {"plasma_frequency_eV": 0.31, "rms_fermi_velocity_1e5_m_per_s": 1.72, "resistivity_times_mean_free_path_1e-16_ohm_m2": null, "lowest_plasma_frequency_eV": 0.0, "highest_plasma_frequency_eV": 0.38, "resistivity_times_mean_free_path_along_best_axis_1e-16_ohm_m2": 676, "resistivity_times_mean_free_path_along_worst_axis_1e-16_ohm_m2": null}, "ground_state": {"method": "r²SCAN+rVV10", "program": "dft", "energy_above_hull_meV_per_atom": 70, "magnetic_order": "none"}, "notes_on_the_results": {"notes": ["The plasma frequency is 0.38 eV in the ab plane and 0.00 along c, with a root mean square of 0.31. On their own k-mesh, these sums have 0.027 states per eV and atom at the Fermi level.", "The resistivity times λ is 676 × 10⁻¹⁶ Ω m² in the ab plane and over 100000 along c, with a harmonic mean of 1000. A product of over 999 isn't given as a value, since it is only rough, and the k-mesh's noise can make it far too low.", "A plasma frequency under 0.2 eV may be mostly the k-mesh's noise.", "In this method it has few carriers, whose number rests on a slight overlap of the bands, so these figures are only rough.", "The remaining notes are on the crystal's structure and ground state.", "The ground state's bands, in r²SCAN+rVV10, touch or overlap only slightly, and that functional can close a real gap."]}, "run_times": {"this_property": ["r²SCAN+rVV10 single point with band energies, 5 runs (9 atoms, 288 k-points): from 10 s (bands at 48 k-points) to 27 s (bands at 320 k-points) on 16 vCPUs (AMD EPYC), summing to 93 s.", "BoltzTraP2, band interpolation and Boltzmann transport, 3 runs (9 atoms, 2 bands): from 3 s (48 irreducible k-points) to 3 s (338 irreducible k-points) on 4 vCPUs (AMD EPYC), summing to 9 s.", "Together these used 25 vCPU-minutes."]}}